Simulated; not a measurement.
{"formula": "IrP4", "space_group": "P2_1/c", "property": "optical response and colour of a metal", "method": {"name": "r²SCAN", "program": "dft", "known_error": "In our tests on 21 metals, its reflectance near 633 nm missed the measured one by 4 percentage points in the median, but by 19 to 28 in copper, TiN and AuAl₂, and in an earlier test by 38 in VN."}, "notes": ["The spectrum is that of independent particles, without local fields or spin–orbit coupling. The free electrons' damping isn't calculated, but taken as 0.1 eV. The transitions between bands are smeared by 0.1 eV, and their lifetimes, which would smooth peaks and dips, are left out.", "A reflectance is a flat surface's at normal incidence, and the colour is that of its mirror reflection in daylight. They and ε are means over polarisations. The film is free-standing and has that mean ε, and the sunlight is AM1.5G. The sphere is far smaller than the wavelength, and a value for a range is a mean over photon energy. The dip is the lowest clear local minimum from 390 to 750 nm, and its place is only rough.", "The lowest plasmon is taken as the first energy at which ε₁ rises through zero with an ε₂ under 2, or under 5 if that zero is sharp."], "structure": {"cell": {"a": 4.864, "b": 4.815, "c": 6.808, "beta": 101.37}, "sites": [["Ir", "2a", 0, 0, 0], ["P", "4e", 0.2269, 0.183, 0.7494], ["P", "4e", 0.373, 0.6567, 0.0771]], "relaxed_in": "r²SCAN", "starting_structure": "a calculated one from the Alexandria database"}, "values": {"unscreened_plasma_energy_of_free_electrons_eV": 3.62, "least_unscreened_plasma_energy_over_polarisations_eV": 1.49, "polarisation_of_plasmon_and_onset": "in the direction in which the crystal conducts best", "lowest_plasmon_eV": null, "interband_onset_eV": null, "reflectance_percent": {"450 nm": 38, "550 nm": 32, "633 nm": 35, "650 nm": 36}, "permittivity_at_633_nm": {"ε1": 9.3, "ε2": 8.8}, "dip_in_reflectance": {"wavelength_nm": 570, "reflectance_percent": 32}, "interband_ε2": {"0.5 eV": 12, "0.75 eV": 13, "1 eV": 17, "1.25 eV": 7.9, "1.5 eV": 5.9, "2 eV": 8.2, "3 eV": 9.0, "5 eV": 20}, "colour_CIELAB": {"L*": 64, "a*": 3, "b*": -6, "C*": 7}, "sunlight_absorbed_by_an_opaque_piece_percent": 60, "daylight_through_a_10_nm_film_percent": 48, "width_of_hyperbolic_range_eV": 0.1, "absorption_of_a_small_sphere_in_water_um2_per_um3": {"400 to 700 nm": 6.5, "700 to 1350 nm": 6.9}, "mean_interband_ε2_from_800_to_2500_nm": 11}, "ground_state": {"method": "r²SCAN", "program": "dft", "energy_above_hull_meV_per_atom": 103, "magnetic_order": "none"}, "notes_on_the_results": {"notes": ["The free electrons' plasma energy is 3.62 eV (4.3 along b, 4.3 at 5° from a and 1.5 nearly perpendicular to the ab plane). The plasmon is given for light polarised in the direction in which the crystal conducts best. That polarisation's ε₁ first rises through zero at 0.80 eV, but with an ε₂ of 21 that is too damped to count as a plasmon. That polarisation has no plasmon up to 21 eV.", "Up to 8 eV, the mean ε₂ of the transitions between bands has local peaks of 16 at 1.0 eV, 8.8 at 1.9 eV and 21 at 5.2 eV. For light polarised in the direction in which the crystal conducts best, the ε₂ of the transitions between bands is already over 1 at 0.3 eV, the lowest energy that is looked at, so no onset is given.", "At 633 nm, depending on the polarisation, the reflectance runs from 32 to 40%, a contrast of 8 points.", "Between 0.5 and 5 eV, a small sphere of it in water absorbs with its most prominent peak at 1.31 eV, where its cross-section for each volume is 10 μm² per μm³ and ε is 0.84 + 6.8i for the polarisation that absorbs most. By 5 eV that cross-section has risen further, to 22. The sphere's plasmon needs ε₁ near −3.5 and a small ε₂.", "From 0.52 eV to 0.62 eV the crystal is hyperbolic: ε₁ is negative for one polarisation and positive for another, and in both larger in size than ε₂. The loss matters least at 0.57 eV, where ε is −27 + 21i along b and 10 + 8.3i nearly perpendicular to the ab plane. Its lower end is set by the positive ε₁, and just beyond it ε is 8.9 + 9.1i nearly perpendicular to the ab plane. Its upper end is set by the negative ε₁, and just beyond it ε is −25 + 26i at 6° from a."]}, "run_times": {"this_property": ["r²SCAN single point with independent-particle optics (10 atoms, 420 k-points, 210-point k-mesh for the optics, 96 bands, k·p interpolation between the k-points): 25 s on 16 vCPUs (AMD EPYC)."]}}